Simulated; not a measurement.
{"formula": "SrUO2(TeO3)2", "space_group": "C2/m", "property": "Bader charges", "method": {"name": "r²SCAN+rVV10, with Bader's analysis of the density", "program": "our DFT code", "known_error": "In our tests on over 100 crystals, our DFT code's and VASP's mean charges of an element differed by 0.01 e in the median, and by about 0.3 e at most, in perchlorates, where our DFT code's match a calculation with all the electrons."}, "notes": ["Sites are numbered by element in the order of the structure's list, and are given only where an element's atoms differ by 0.05 e or more.", "A Bader charge is not an oxidation state: in a salt it's usually smaller, and in an alloy it also counts how the atoms share the space.", "Our own script averages the atoms' charges, and gives any maximum of the density on a bond between two like atoms of a non-metal or metalloid to those atoms.", "The values leave out spin–orbit coupling.", "The remaining notes are on the crystal's structure and ground state.", "Where empty 5f levels set the gap, that in r²SCAN+rVV10 can be far narrower than a hybrid functional's, and we haven't tested it against measurement.", "With spin–orbit coupling a gap in r²SCAN+rVV10 is usually too narrow, so it needn't be nearer the real one than the gap without."], "values": {"mean_charges_e": {"Sr": 1.69, "U": 3.04, "Te": 2.37, "O": -1.19}, "charges_of_unlike_sites_e": {"O1": -1.25, "O2": -0.99, "O3": -1.25}, "mean_basin_volumes_Å3": {"Sr": 17.3, "U": 14.6, "Te": 18.4, "O": 15.4}}, "structure": {"cell": {"a": 13.088, "b": 5.752, "c": 5.46, "beta": 110.96}, "sites": [["Sr", "2a", 0, 0, 0], ["U", "2d", 0, 0.5, 0.5], ["Te", "4i", 0.2126, 0, 0.7227], ["O", "4i", 0.1772, 0, 0.3657], ["O", "4i", 0.4299, 0, 0.7342], ["O", "8j", 0.1109, 0.2274, 0.7534]], "relaxed_in": "r²SCAN+rVV10", "starting_structure": "a calculated one from the Alexandria database"}, "ground_state": {"method": "r²SCAN+rVV10", "program": "our DFT code", "energy_above_hull_meV_per_atom": 28, "magnetic_order": "none"}, "run_times": {"this_property": ["Our DFT code, r²SCAN+rVV10 single point with Bader charges (12 atoms, 243 k-points): 18 s on 16 vCPUs (Intel Xeon)."]}}